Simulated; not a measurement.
{"formula": "NiSi", "space_group": "Pnma", "property": "vacancy", "of": {"defect": "Si vacancy", "charge": 0}, "method": {"name": "r²SCAN supercell, relaxed in a fixed cell", "program": "dft", "known_error": "In 25 pure metals the vacancy's energy was 0.3 eV from the measured one on average and up to 1.1 eV off; no alloy or metallic compound was checked, and of magnetic compounds only two oxides, whose O vacancies were 0.3 and 0.9 eV too high."}, "notes": ["It is in a supercell of 64 atoms that repeats every 10.1 Å.", "In the compound the chemical potential of Si is at most its element's, and wherever it is lower, the vacancy costs less by as much."], "caution": "The crystal's structure or ground state is in some doubt; see the notes after the results.", "values": {"formation_energy_with_its_atom_put_in_its_element_eV": 1.69, "the_same_with_no_atom_moved_eV": 1.98, "element_as": "Si (space group Fd-3m)", "change_of_net_moment_muB": 0.0}, "structure": {"cell": {"a": 5.105, "b": 3.353, "c": 5.559}, "sites": [["Ni", "4c", 0.0079, 0.25, 0.1888], ["Si", "4c", 0.1787, 0.25, 0.584]], "relaxed_in": "r²SCAN", "starting_structure": "a measured one from the Crystallography Open Database"}, "ground_state": {"method": "r²SCAN", "program": "dft", "energy_above_hull_meV_per_atom": 0, "magnetic_order": "none"}, "notes_on_the_results": {"notes": ["Relaxing moves the nearest atoms: 6 Ni by 0.04 Å outwards on average; 2 Si by 0.11 Å inwards on average.", "A learned potential (PET-OMat) gave DFT its first guess, and found no other low minimum by pushing the atoms around this vacancy.", "The remaining notes are on the crystal's structure and ground state.", "Learned potentials relaxed some other structures of this formula and put them higher, and DFT didn't calculate them, so one may still be lower."]}, "run_times": {"this_property": ["The learned potential PET-OMat, relaxations of a supercell with a vacancy (63 atoms, 1 defect position): 26 s on 16 vCPUs (Intel Xeon).", "r²SCAN relaxation in a fixed cell, 2 runs (3×3×3 k-mesh, 4 steps): 4.0 min (64 atoms) and 7.1 min (63 atoms) on 16 vCPUs (AMD EPYC).", "r²SCAN single point, 5 runs: from 6 s (8 atoms, 1,536 k-points) to 7.2 min (63 atoms, 192 k-points) on 16 vCPUs (AMD EPYC), summing to 17 min.", "r²SCAN single point (8 atoms, 216 k-points): 5 s on 4 vCPUs (AMD EPYC).", "Together these used 7.6 vCPU-hours.", "Its runs, timed or not, include those on the perfect crystal, but not any shared ones behind its element's energy."]}}